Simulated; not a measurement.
{"formula": "Y2Mg3Zn3", "space_group": "R3m", "property": "electric field gradients and quadrupole couplings", "method": {"name": "r²SCAN", "program": "dft", "known_error": "In our tests on 74 crystals, 83 quadrupole couplings of various elements lay typically 10% from the measured ones, and within 25% four times in five, though small ones can be far off."}, "notes": ["The gradients are for atoms at rest. Vzz is the tensor's principal value of largest size. A coupling is the size of eQVzz/h, for the isotope's tabulated quadrupole moment Q (Stone, IAEA, INDC(NDS)-0833, 2021). A site's number counts its element's sites in the structure's order."], "caution": "Some of these results are doubtful; see the notes after them.", "values": {"sites": {"Y1": {"Vzz_1e21_V_per_m2": -0.93, "asymmetry": 0.0}, "Y2": {"Vzz_1e21_V_per_m2": 0.75, "asymmetry": 0.0}, "Mg1": {"Vzz_1e21_V_per_m2": -0.15, "asymmetry": 0.0, "isotope": "25Mg", "quadrupole_coupling_size_MHz": 0.728, "highest_NQR_line_MHz": 0.218}, "Mg2": {"Vzz_1e21_V_per_m2": -0.17, "asymmetry": 0.0, "isotope": "25Mg", "quadrupole_coupling_size_MHz": 0.833, "highest_NQR_line_MHz": 0.25}, "Mg3": {"Vzz_1e21_V_per_m2": 0.07, "asymmetry": 0.0, "isotope": "25Mg", "quadrupole_coupling_size_MHz": 0.323, "highest_NQR_line_MHz": 0.097}, "Zn1": {"Vzz_1e21_V_per_m2": 0.39, "asymmetry": 0.0, "Vzz_axis": "along c (along its bonds to Mg and Y)", "isotope": "67Zn", "quadrupole_coupling_size_MHz": 1.16, "highest_NQR_line_MHz": 0.348}, "Zn2": {"Vzz_1e21_V_per_m2": -0.02}, "Zn3": {"Vzz_1e21_V_per_m2": 0.29, "asymmetry": 0.0, "Vzz_axis": "along c (along its bonds to Mg and Y)", "isotope": "67Zn", "quadrupole_coupling_size_MHz": 0.843, "highest_NQR_line_MHz": 0.253}}}, "structure": {"cell": {"a": 4.886, "c": 23.968}, "sites": [["Y", "3a", 0, 0, 0], ["Y", "3a", 0, 0, 0.4855], ["Mg", "3a", 0, 0, 0.239], ["Mg", "3a", 0, 0, 0.6156], ["Mg", "3a", 0, 0, 0.7447], ["Zn", "3a", 0, 0, 0.1198], ["Zn", "3a", 0, 0, 0.3616], ["Zn", "3a", 0, 0, 0.8723]], "relaxed_in": "r²SCAN", "starting_structure": "a calculated one from the Materials Project"}, "ground_state": {"method": "r²SCAN", "program": "dft", "energy_above_hull_meV_per_atom": 16, "magnetic_order": "none"}, "notes_on_the_results": {"notes": ["At Zn1, a coarser mesh of k-points changes the gradient by 9%.", "At Zn2, a coarser mesh of k-points changes the gradient by 83%.", "At Zn3, a coarser mesh of k-points changes the gradient by 10%.", "At Y1, Y2, Mg1, Mg2 and Mg3, a coarser mesh of k-points may change the gradient by up to a quarter, or by 0.04 × 10²¹ V/m² where it is small.", "At Zn2 the asymmetry comes out as 0.00, with Vzz along c (along its bonds to Mg and Y), and 67Zn's coupling and highest NQR line as 0.071 and 0.021 MHz. Only Vzz is given as a value, and it shows only that the gradient is near zero, since in a metal so small a one may be mostly the k-mesh's noise."]}, "run_times": {"this_property": ["r²SCAN single point with electric field gradients, 2 runs (8 atoms): 11 s (1,323 k-points) and 22 s (2,916 k-points) on 16 vCPUs (AMD EPYC)."]}}